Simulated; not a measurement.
{"formula": "KNpPuBr6", "space_group": "P-31c", "property": "Bader charges", "method": {"name": "r²SCAN+U (U = 1 eV on Np and 1 eV on Pu), with Bader's analysis of the density", "program": "our DFT code", "known_error": "In our tests on over 100 crystals, our DFT code's and VASP's mean charges of an element differed by 0.01 e in the median, and by about 0.3 e at most, in perchlorates, where our DFT code's match a calculation with all the electrons."}, "notes": ["A Bader charge is not an oxidation state: in a salt it's usually smaller, and in an alloy it also counts how the atoms share the space.", "Our own script averages the atoms' charges, and gives any maximum of the density on a bond between two like atoms of a non-metal or metalloid to those atoms.", "The values leave out spin–orbit coupling.", "The remaining notes are on the crystal's structure and ground state.", "The ground state's moments on neptunium and plutonium are the spins alone, without the orbital moments that spin–orbit coupling brings. The real moments on neptunium and plutonium, and their order, may be quite different, or they may vanish.", "With spin–orbit coupling a gap in r²SCAN+U is usually too narrow, so it needn't be nearer the real one than the gap without.", "r²SCAN+U can choose the wrong magnetic order, or give one to a crystal that really has none."], "caution": "The crystal's structure or ground state is in some doubt; see the notes after the results.", "structure": {"cell": {"a": 7.65, "c": 14.003}, "sites": [["K", "2b", 0, 0, 0], ["Np", "2c", "1/3", "2/3", 0.25], ["Pu", "2d", "2/3", "1/3", 0.25], ["Br", "12i", 0.0095, 0.3678, 0.1299]], "relaxed_in": "r²SCAN+U (U = 1 eV on Np and 1 eV on Pu)", "starting_structure": "a calculated one from the Alexandria database"}, "values": {"mean_charges_e": {"K": 0.87, "Np": 1.96, "Pu": 1.56, "Br": -0.73}, "mean_basin_volumes_Å3": {"K": 23.4, "Np": 22.5, "Pu": 25.0, "Br": 44.9}}, "ground_state": {"method": "r²SCAN+U", "program": "our DFT code", "energy_above_hull_meV_per_atom": 20, "magnetic_order": "ferromagnetic", "kind_of_order_is_decided_in_this_method": false}, "notes_on_the_results": {"notes": ["The basins leave out 4% of the cell, where the density is under 0.001 electrons per bohr³.", "The remaining notes are on the crystal's structure and ground state.", "The lowest calculated mixture of competing phases rests on the fitted energy of Np, with which that metal's compounds can be off by 1 eV for each of its atoms. Alloys and other metal-rich compounds of Np are left out in r²SCAN+U, and one of them might lower the mixture.", "The magnetic order is undecided, since the lowest states are too close to rank with confidence."]}, "run_times": {"this_property": ["Our DFT code, r²SCAN+U single point with Bader charges (18 atoms, 75 k-points, spin-polarised): 68 s on 16 vCPUs (Intel Xeon)."]}}